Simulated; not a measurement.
{"formula": "Fe3Pd12Zn", "space_group": "P4/mmm", "property": "Bader charges", "method": {"name": "r²SCAN, with Bader's analysis of the density", "program": "our DFT code", "known_error": "In our tests on over 100 crystals, our DFT code's and VASP's mean charges of an element differed by 0.01 e in the median, and by about 0.3 e at most, in perchlorates, where our DFT code's match a calculation with all the electrons."}, "notes": ["Sites are numbered by element in the order of the structure's list, and are given only where an element's atoms differ by 0.05 e or more.", "A Bader charge is not an oxidation state: in a salt it's usually smaller, and in an alloy it also counts how the atoms share the space.", "Our own script averages the atoms' charges, and gives any maximum of the density on a bond between two like atoms of a non-metal or metalloid to those atoms.", "Electrons between the atoms, as in an electride, count as an atom's unless the density has a maximum there.", "The remaining notes are on the crystal's structure and ground state.", "r²SCAN puts the magnetic metals Cr, Fe and Co too low in energy beside many of their compounds, so one that has been made can seem unstable, most of all where that element is among its competing phases.", "r²SCAN can give a metal moments that are too large, or that the real one lacks, and can choose the wrong order."], "values": {"mean_charges_e": {"Fe": 0.85, "Pd": -0.26, "Zn": 0.55}, "charges_of_unlike_sites_e": {"Pd1": -0.28, "Pd2": -0.21, "Pd3": -0.27, "Pd4": -0.27, "Pd5": -0.24}, "mean_basin_volumes_Å3": {"Fe": 10.7, "Pd": 15.6, "Zn": 11.3}}, "structure": {"cell": {"a": 3.864, "c": 15.445}, "sites": [["Fe", "1a", 0, 0, 0], ["Fe", "2g", 0, 0, 0.2526], ["Pd", "1c", 0.5, 0.5, 0], ["Pd", "1d", 0.5, 0.5, 0.5], ["Pd", "2h", 0.5, 0.5, 0.2484], ["Pd", "4i", 0, 0.5, 0.1243], ["Pd", "4i", 0, 0.5, 0.3728], ["Zn", "1b", 0, 0, 0.5]], "relaxed_in": "r²SCAN", "starting_structure": "a calculated one from the Alexandria database"}, "ground_state": {"method": "r²SCAN", "program": "our DFT code", "energy_above_hull_meV_per_atom": 17, "magnetic_order": "ferromagnetic"}, "run_times": {"this_property": ["Our DFT code, r²SCAN single point with Bader charges (16 atoms, 1,152 k-points, spin-polarised): 5.2 min on 16 vCPUs (Intel Xeon)."]}}